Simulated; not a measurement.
{"formula": "Zn2GeSiN4", "space_group": "P2_1", "property": "point defect", "of": {"defect": "Eu on Zn's site", "site": ["Zn", "2a", 0.0787, 0, 0.3721]}, "method": {"name": "r²SCAN supercell at one k-point, searched from several starting structures in PBEsol, relaxed in VASP, given its energies by single points in our DFT code, corrected for its size, and set against HSE06's band edges", "program": "VASP 6.6.1 for the supercells' structures, with our DFT code for their energies, our DFT code for the band edges and the permittivity, and pydefect 0.10.1 for the correction", "known_error": "Levels of a 4f shell weren't checked against measurement, but in r²SCAN Eu's lay 1.1 and 2.9 eV nearer the valence band, in two crystals, than an empirical model of spectra puts them; formation energies were 0.5 eV off for Schottky and Frenkel pairs, nearly all in halides, and a like calculation of neutral oxygen vacancies was 0.8 eV off. All those tests but the oxygen vacancies' had VASP's energies for the supercells, and not our DFT code's. The cells weren't relaxed again in our DFT code, which would usually change the energies only slightly. A capture's relaxation and emission peak are more sensitive to that."}, "notes": ["Where Eu has a partly filled d or f shell, its levels are less sure, since r²SCAN misplaces such a shell. Spin–orbit coupling is left out, though it is strong in the f shell of Eu.", "The remaining notes are on the crystal's structure and ground state.", "The gap in r²SCAN is typically 20 to 30% too narrow, by our tests."], "caution": "Some of these results are doubtful; see the notes after them.", "values": {"host_band_gap_eV": 4.16, "stable_charges": [1, 0], "transition_levels": [{"charges": "+1/0", "above_valence_band_eV": 2.37, "below_conduction_band_eV": 1.79}], "formation_energy_with_fermi_level_at_valence_band_top_eV": {"+2": 1.1, "+1": 0.68, "0": 3.05, "-1": 8.2}, "formation_energy_with_fermi_level_in_mid_gap_eV": 2.76, "growth_for_these_energies": {"chemical_potentials_from_elements_at_0_K_eV": {"Eu": -3.12, "Zn": 0.0}, "in_equilibrium_with": ["the phases into which the crystal would decompose, in its place", "elemental Ge", "elemental Zn", "solid ZnGeN₂ from the Materials Project", "solid Eu₄Zn₅₁ from the Materials Project"]}, "unpaired_electrons": {"+1": 6, "0": 7}, "capture_of_a_carrier": {"charge_before": 0, "captures": "hole", "zero_phonon_line_eV": 2.37, "relaxation_energy_eV": 0.39, "mean_phonon_energy_meV": 79, "huang_rhys_factor": null, "classical_barrier_to_nonradiative_capture_eV": null, "emission_peak_if_radiative_eV": 1.98, "emission_width_at_300_K_eV": 0.43}}, "structure": {"cell": {"a": 5.343, "b": 5.098, "c": 6.342, "beta": 90.25}, "sites": [["Zn", "2a", 0.0787, 0, 0.3721], ["Zn", "2a", 0.4106, 0.5009, 0.8788], ["Ge", "2a", 0.4245, 0.503, 0.3704], ["Si", "2a", 0.0742, -0.0011, 0.8786], ["N", "2a", 0.0573, 0.3423, 0.9035], ["N", "2a", 0.091, 0.4007, 0.3482], ["N", "2a", 0.3864, 0.8991, 0.8603], ["N", "2a", 0.4361, 0.8653, 0.3879]], "relaxed_in": "r²SCAN", "starting_structure": "a calculated one from the Materials Project"}, "ground_state": {"method": "r²SCAN", "program": "our DFT code", "energy_above_hull_meV_per_atom": 6, "magnetic_order": "none"}, "notes_on_the_results": {"notes": ["Charges from +3 to −1 were calculated, in a supercell of 64 atoms whose images lie 9.7 Å apart. There, at one mean-value k-point, away from Γ, VASP relaxed 18 defect structures with PBEsol, and then, with r²SCAN, the best at each charge that the defect held. A relaxation stops, often at its first step in the second functional, once it is predicted to gain under 4 meV more in the first or 8 meV in the second, and that gain is counted. One that runs out of steps may have up to 50 meV left. The size correction (after Kumagai and Oba) uses a static permittivity of 9.3 to 10.1 by axis. Of two sites it is on the one that is lowest at a charge of +1, by 0.25 eV in PBEsol. Its other charges were started only there, and on another site its levels may differ.", "Aligned by the mean electrostatic potential, HSE06's valence-band top lies 0.68 eV below r²SCAN's, and its conduction-band bottom 0.26 eV above r²SCAN's, whose gap is 3.22 eV with the supercell's settings. Unless it is said below, a deep level stays put while those edges move, so its depth changes by that edge's shift.", "The formation energies and levels are from single points in our DFT code with r²SCAN, at the same k-point, on the structures that VASP relaxed: the perfect cell's and the defect's at charges of +2, +1, 0 and −1. The elements' energies are our DFT code's too, as the chemical potentials are. The structures, the spins, the orbitals that decide which states count and the relaxation that follows a capture are VASP's. So are r²SCAN's own gap and band edges above. Any other structure's energy is VASP's, plus the two codes' difference at the nearest of those charges.", "At a charge of +1, with six unpaired electrons and 96% of the atoms' spin on one Eu, it has 4 N at 2.23 to 2.28 Å, where Zn had 4 N at 2.03 to 2.06 Å. At a charge of 0, with seven unpaired electrons and 97% of the atoms' spin on one Eu, it has 4 N at 2.30 to 2.33 Å, where Zn had 4 N at 2.03 to 2.06 Å.", "By these energies the crystal can't form from N₂ at 1000 K and 1 bar (−1.03 eV for N), so, of the growths that its competing phases allow, the one that needs the least of that gas is taken, whether or not it is the best. These energies put the crystal 6 meV per atom above its competing phases of other formulas, which is within the functional's error, so it is taken as level with them, which narrows the chemical potentials' range or fixes them.", "At a charge of 0 the defect can capture a hole from the valence-band top, which frees 2.37 eV. The atoms then move, by 0.9 amu^½ Å in mass-weighted distance, and give 0.39 eV to phonons, so the emission peaks at 1.98 eV. Of that relaxation, 0.21 eV is the correction for the cell's size, mostly for the ions' polarisation beyond it. The motion and its forces are only those within the cell. By the forces that set off that motion, the phonons' mean energy is 79 meV. That makes the band 0.41 eV wide at half its height in the cold, and 0.43 eV at 300 K. The classical barrier to capture and the Huang–Rhys factor are too sensitive to the small forces that were left on the initial structure to be given. Any error in HSE06's gap passes into these energies. Stiff modes rule the phonons' mean energy, so a Huang–Rhys factor made from it would be a lower bound. This isn't the light of a transition within Eu's own d or f shells, which wasn't calculated. In our tests in GaN, this method's emission peaks were 0.15 to 0.9 eV too low.", "At a charge of +2 and −1, where it isn't stable, the last carriers may be the band's own, which only so small a cell holds near the defect. Each charge's spin was set by Hund's rule. Only the nearest neighbours are listed, so longer bonds may be left out. HSE06 often makes so wide a gap too narrow, by a few tenths of an eV or, in the widest, by over 2 eV, so levels may lie further from one edge or both than is given, and one just inside the true gap may be missed. The edges' error also passes into the formation energies of charged states, and of those with a shallow or localised carrier."]}, "run_times": {"this_property": ["Our DFT code, r²SCAN single point (16 atoms, 54 k-points): 17 s on 4 vCPUs (Intel Xeon Platinum 8259CL).", "Our DFT code, HSE06 single point with band energies (16 atoms, 36 k-points, bands at 3 k-points): 67 s on 16 vCPUs (Intel Xeon).", "Our DFT code, r²SCAN single point with band energies (16 atoms, 108 k-points, bands at 4 k-points): 25 s on 4 vCPUs (Intel Xeon 6975P-C).", "Our DFT code, r²SCAN DFPT Γ-point phonons, permittivity and Born charges with their ground state (16 atoms, 54 k-points, further k-points of its own for the field's response): 1.7 min on 4 vCPUs (Intel Xeon 6975P-C).", "pydefect, finite-size charge corrections, 22 runs: 1 to 3 s each on 4 vCPUs, summing to 49 s.", "Our DFT code, r²SCAN single point, 5 runs (64 atoms, 1 k-point): from 21 s to 64 s (spin-polarised, charged cell) on 4 vCPUs (Intel Xeon), summing to 4.3 min.", "Its runs, timed or not, include those on the perfect crystal, and any on an element, but not those behind its hull of competing phases."]}}